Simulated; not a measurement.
{"formula": "Zr2TiNi3PdAs4", "space_group": "Pm", "property": "plasma frequency and Fermi velocity", "method": {"name": "r²SCAN", "program": "The DFT code and BoltzTraP2 26.3.1", "known_error": "In our tests on 28 metals, its plasma frequencies missed the measured ones by 13% in the median and were mostly too high, most of all in the magnets Fe and FeSn, at 1.7 and 2.6 times the measured."}, "notes": ["BoltzTraP2 interpolated the bands from 2352 irreducible k-points. The sums over the Fermi surface are at 300 K, without spin–orbit coupling. The plasma frequency is Drude's, unscreened. All electrons are taken to have one mean free path λ, which isn't calculated. Correlations that make electrons heavier are left out."], "caution": "Some of these results are doubtful; see the notes after them.", "values": {"plasma_frequency_eV": 0.94, "rms_fermi_velocity_1e5_m_per_s": 2.06, "resistivity_times_mean_free_path_1e-16_ohm_m2": 128, "lowest_plasma_frequency_eV": 0.75, "highest_plasma_frequency_eV": 1.05, "resistivity_times_mean_free_path_along_best_axis_1e-16_ohm_m2": 104, "resistivity_times_mean_free_path_along_worst_axis_1e-16_ohm_m2": 192}, "structure": {"cell": {"a": 6.35, "b": 3.78, "c": 7.374, "beta": 90.9}, "sites": [["Zr", "1a", 0, 0, 0], ["Zr", "1b", 0.0683, 0.5, 0.3735], ["Ti", "1a", 0.5004, 0, 0.873], ["Ni", "1a", 0.3852, 0, 0.2494], ["Ni", "1b", 0.1785, 0.5, 0.7472], ["Ni", "1b", 0.6724, 0.5, 0.1297], ["Pd", "1a", 0.9017, 0, 0.624], ["As", "1a", 0.3131, 0, 0.5706], ["As", "1a", 0.7551, 0, 0.3055], ["As", "1b", 0.3038, 0.5, 0.0595], ["As", "1b", 0.7644, 0.5, 0.814]], "relaxed_in": "r²SCAN", "starting_structure": "a calculated one from the Open Quantum Materials Database"}, "ground_state": {"method": "r²SCAN", "program": "dft", "energy_above_hull_meV_per_atom": 37, "magnetic_order": "none"}, "notes_on_the_results": {"notes": ["The plasma frequency is 1.05 eV along b, 0.98 at 12° from [101] and 0.75 at 3° from [10−1], with a root mean square of 0.94. On their own k-mesh, these sums have 0.13 states per eV and atom at the Fermi level.", "The resistivity times λ is 104 × 10⁻¹⁶ Ω m² along b, 115 at 14° from [101] and 192 at 6° from [10−1], with a harmonic mean of 128.", "In this method it has few carriers, whose number rests on a slight overlap of the bands, so these figures are only rough."]}, "run_times": {"this_property": ["r²SCAN single point with band energies, 8 runs (11 atoms, 252 k-points): from 20 s (bands at 124 k-points) to 53 s (bands at 1,176 k-points) on 16 vCPUs, summing to 5.5 min.", "BoltzTraP2, band interpolation and Boltzmann transport, 4 runs (11 atoms, 5 bands): from 2 s (322 irreducible k-points) to 20 s (2,352 irreducible k-points) on 4 vCPUs (Intel Xeon), summing to 29 s.", "Together these used 89 vCPU-minutes."]}}